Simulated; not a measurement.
{"formula": "Pd5CuAg4", "space_group": "P4/mmm", "property": "electric field gradients and quadrupole couplings", "method": {"name": "r²SCAN", "program": "our DFT code", "known_error": "In our tests on 74 crystals, 83 quadrupole couplings of various elements lay typically 10% from the measured ones, and within 25% four times in five, though small ones can be far off."}, "notes": ["The gradients are for atoms at rest. Vzz is the tensor's principal value of largest size. A coupling is the size of eQVzz/h, for the isotope's tabulated quadrupole moment Q (Stone, IAEA, INDC(NDS)-0833, 2021). A site's number counts its element's sites in the structure's order."], "caution": "Some of these results are doubtful; see the notes after them.", "values": {"sites": {"Pd1": {"Vzz_1e21_V_per_m2": -1.95, "asymmetry": 0.0, "isotope": "105Pd", "quadrupole_coupling_size_MHz": 31.1, "highest_NQR_line_MHz": 9.34}, "Pd2": {"Vzz_1e21_V_per_m2": -1.91, "asymmetry": 0.0, "isotope": "105Pd", "quadrupole_coupling_size_MHz": 30.4, "highest_NQR_line_MHz": 9.12}, "Pd3": {"Vzz_1e21_V_per_m2": -1.16, "asymmetry": 0.0, "isotope": "105Pd", "quadrupole_coupling_size_MHz": 18.5, "highest_NQR_line_MHz": 5.55}, "Cu": {"Vzz_1e21_V_per_m2": -1.09, "asymmetry": 0.0, "Vzz_axis": "along c", "isotope": "63Cu", "quadrupole_coupling_size_MHz": 5.79, "highest_NQR_line_MHz": 2.89}, "Ag1": {"Vzz_1e21_V_per_m2": -1.77, "asymmetry": 0.0}, "Ag2": {"Vzz_1e21_V_per_m2": -1.57, "asymmetry": 0.0}}}, "structure": {"cell": {"a": 2.816, "c": 19.476}, "sites": [["Pd", "1a", 0, 0, 0], ["Pd", "2g", 0, 0, 0.207], ["Pd", "2g", 0, 0, 0.4145], ["Cu", "1d", 0.5, 0.5, 0.5], ["Ag", "2h", 0.5, 0.5, 0.1035], ["Ag", "2h", 0.5, 0.5, 0.3105]], "relaxed_in": "r²SCAN", "starting_structure": "a calculated one from the Alexandria database"}, "ground_state": {"method": "r²SCAN", "program": "our DFT code", "energy_above_hull_meV_per_atom": 15, "magnetic_order": "none"}, "notes_on_the_results": {"notes": ["By Löwdin's projections, Cu's d orbitals hold 9.77 electrons, and dxy + dx²−y² − (dxz + dyz)/2 − dz² is −0.01, with z along the axis of Vzz. These counts move charge from anions to cations, so they compare only between sites with like neighbours, and to about 0.03 electron. A positive imbalance makes Vzz more positive, but uneven p orbitals, which aren't counted, often outweigh it.", "The gradient at Pd1, Pd2 and Pd3 is what is left of large parts that cancel. In our repeats of gradients over 0.3 × 10²¹ V/m² that passed our other checks, our DFT code's and VASP's sizes differed by over a quarter at 3 of 36 sites of Pd and 12 of 55 of Pt.", "At Pd1, Pd2, Pd3, Ag1 and Ag2, a coarser mesh of k-points may change the gradient by up to a quarter, or by 0.04 × 10²¹ V/m² where it is small."]}, "run_times": {"this_property": ["Our DFT code, r²SCAN single point with electric field gradients, 2 runs (10 atoms): 26 s (1,296 k-points) and 44 s (2,646 k-points) on 16 vCPUs (Intel Xeon).", "Our DFT code, r²SCAN single point (10 atoms, 676 k-points): 62 s on 4 vCPUs (Intel Xeon).", "Together these used 23 vCPU-minutes."]}}